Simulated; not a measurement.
{"formula": "RbSrMnO4", "space_group": "P2_12_12_1", "property": "relaxed structure and formation energy", "method": {"name": "r²SCAN+U (U = 1.7 eV on Mn)", "program": "dft", "known_error": "On oxides and halides with a U in our tests, it missed measured formation enthalpies by 0.03 eV per atom and volumes by 1% on average. Its competing phases and elements may have used any of our builds. Put on one zero, their energies agreed within 0.13 meV per atom in nine of ten, but about one magnetic run in fifty ended in another state."}, "notes": ["A learned potential took the relaxation's first steps, and DFT finished it. No distortion of lower symmetry was looked for, except any that an order of spins or orbitals brings, so the crystal may be unstable against one.", "The hull is built from a list of measured and predicted phases of these elements, in the same method. Most of those were relaxed by a learned potential and then loosely by DFT, which in a few left the potential's cell as it was.", "The energies of the metals with a U, and of O₂, F₂ and Cl₂, each have a shift that is fitted to measured formation enthalpies.", "A label such as O1 counts that element's sites, in the structure's order.", "The formation energy is relative to bcc Rb, fcc Sr (ferromagnetic in r²SCAN, unlike the real metal; the moments lower that metal by about 8 meV per Sr atom), Mn's fitted energy and O₂'s fitted energy.", "Our list of phases has no other structure of this formula, so none was compared.", "In our tests on oxides, the gap in r²SCAN with a U missed measured ones by 0.5 eV on average, and was about as often too wide as too narrow.", "r²SCAN+U can choose the wrong magnetic order, or give one to a crystal that really has none."], "caution": "Some of these results are doubtful; see the notes after them.", "values": {"formation_energy_eV_per_atom": -2.223, "energy_above_hull_meV_per_atom": 0, "band_gap_eV": 2.0, "gap_is_direct": false, "least_direct_gap_eV": 2.07, "density_g_per_cm3": 4.41, "volume_Å3_per_atom": 15.7, "magnetic_order": "ferromagnetic", "kind_of_order_is_decided_in_this_method": false, "net_moment_μB_per_formula_unit": 2.0, "dimensions_of_bonding": 3, "is_polar": false, "nearest_neighbours_Å": {"Mn–O": 1.68, "Sr–O": 2.56, "Rb–O": 2.73}, "neighbours": {"Rb": "10 O at 2.73 to 3.37 Å and 4 Mn at 3.25 to 3.51 Å [1 more O at 3.70 Å]", "Sr": "8 O at 2.56 to 2.70 Å", "Mn": "4 O (1 at 1.68, 1 at 1.69 and 2 at 1.70 Å) [MnO₄ tetrahedron, angles 104 to 113°]", "O1 and O4": "1 Mn at 1.70 Å, 2 Sr at 2.56 to 2.70 Å and 3 Rb at 2.92 to 3.10 Å", "O2": "1 Mn at 1.68 Å, 2 Sr at 2.66 and 2.70 Å and 1 Rb at 2.73 Å", "O3": "1 Mn at 1.69 Å, 2 Sr at 2.62 and 2.69 Å and 3 Rb (2 at 2.95 and 1 at 3.37 Å)"}, "shortest_distances_of_other_pairs_Å": {"Sr–Mn": 3.26, "Rb–Sr": 3.79, "Sr–Sr": 3.95}, "lowest_mixture_of_other_formulas": [{"formula": "Sr7Mn4O15", "space_group": "P2_1/c", "share_of_atoms": 0.309, "formation_energy_eV_per_atom": -2.709, "structure_is_from": "the Materials Project"}, {"formula": "SrMnO3", "space_group": "C222_1", "share_of_atoms": 0.298, "formation_energy_eV_per_atom": -2.551, "structure_is_from": "the Materials Project"}, {"formula": "Rb3MnO4", "space_group": "Pnma", "share_of_atoms": 0.286, "formation_energy_eV_per_atom": -1.792, "structure_is_by_analogy": true}, {"formula": "RbO2", "space_group": "I4/mmm", "share_of_atoms": 0.107, "formation_energy_eV_per_atom": -1.022, "structure_is_from": "the Materials Project"}], "energy_above_that_mixture_meV_per_atom": -4}, "structure": {"cell": {"a": 5.829, "b": 7.583, "c": 9.947}, "sites": [["Rb", "4a", 0.0094, 0.0971, 0.0828], ["Sr", "4a", 0.0191, 0.2511, 0.6958], ["Mn", "4a", 0.0165, 0.5255, 0.0826], ["O", "4a", 0.0075, 0.4409, 0.9246], ["O", "4a", 0.0754, 0.7415, 0.0656], ["O", "4a", 0.2332, 0.9863, 0.3354], ["O", "4a", 0.2439, 0.4445, 0.1692]], "relaxed_in": "r²SCAN+U (U = 1.7 eV on Mn)", "before_relaxation": {"source": "a guess, made by putting other elements into another crystal's structure, and relaxing or resizing it with learned potentials", "space_group": "P2_12_12_1", "cell": {"a": 5.842, "b": 7.58, "c": 9.969}, "sites": [["Rb", "4a", 0.0101, 0.0985, 0.0833], ["Sr", "4a", 0.018, 0.252, 0.6949], ["Mn", "4a", 0.0199, 0.5255, 0.0821], ["O", "4a", 0.0099, 0.4407, 0.9239], ["O", "4a", 0.0858, 0.7412, 0.0646], ["O", "4a", 0.2306, 0.9888, 0.3357], ["O", "4a", 0.2449, 0.4412, 0.1686]]}}, "notes_on_the_results": {"notes": ["The lowest orders that were compared lie within 1 meV per magnetic atom of each other, so in this method the crystal would order only below about 10 K, if at all, unless other pairs of spins couple more strongly.", "Through its 8 O, Sr shares faces with 2 Sr, edges with 2 Mn, and corners with 2 Sr and 4 Mn. Through its 4 O, Mn shares edges with 2 Sr, and corners with 4 Sr. That count leaves out Rb.", "The relaxed crystal is itself among the listed phases, one built by analogy with a form of KSrMnO₄.", "The magnetic order is undecided, since the lowest states are too close to rank with confidence.", "The gap depends on the order: in r²SCAN+U and on the same k-points, another state, with opposed spins and no net moment, has a gap that is 0.13 eV wider.", "Occupations of the d shells' natural orbitals, out of 1 for each spin, with U = 1.7 eV on Mn: Mn, majority 0.99 × 2, 0.49, 0.48 × 2 and minority 0.39 × 2, 0.38, 0.26 × 2.", "The electrons with a U may settle in several states, and this is the lowest that a search found in this cell.", "The band gap is indirect, from Γ to the zone-boundary point k = (0.5, 0, 0.5). Both edges of the gap belong to the majority spin. The least direct gap within one spin lies at a point near k = (0.47, 0, 0.33). Here k is in the reciprocal axes of the conventional cell."]}, "run_times": {"relaxation_and_ground_state": ["The learned potential PET-OMat, first guess at the structure, which DFT may not use (28 atoms): 11 s on 4 vCPUs (AMD EPYC).", "r²SCAN+U single point, 8 runs (28 atoms): from 37 s (24 k-points, light settings) to 80 s (24 k-points, spin-polarised) on 4 vCPUs (Intel Xeon), summing to 7.7 min.", "r²SCAN+U single point, 14 runs (spin-polarised): from 18 s (28 atoms, 24 k-points, light settings) to 99 s (28 atoms, 90 k-points) on 16 vCPUs, summing to 8.8 min.", "r²SCAN+U search for the lowest filling of the orbitals, 2 runs (28 atoms, 8 k-points, spin-polarised, light settings): 51 s to 3.4 min each on 4 vCPUs (Intel Xeon).", "r²SCAN+U relaxation (28 atoms, 24 k-points, spin-polarised, 5 steps): 26 s on 16 vCPUs (Intel Xeon).", "r²SCAN+U single point with band energies, 3 runs (28 atoms, 90 k-points, spin-polarised): from 45 s (bands at 7 k-points) to 97 s (bands at 58 k-points) on 16 vCPUs (Intel Xeon), summing to 3.8 min.", "Together these used 4.3 vCPU-hours."]}}